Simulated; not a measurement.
{"formula": "Ti2Mn3Al", "space_group": "P4/mmm", "property": "magnetic ground state among collinear orders", "method": {"name": "r²SCAN", "program": "dft", "known_error": "On metals of V to Ni other than oxides and halides in our tests, it told rightly whether a magnet has a net moment or is an antiferromagnet in 82 of 96, made strong magnets' net moments 14% too large on average, and gave moments to 13 of 22 that have no magnetic order. Its competing phases and elements may have used any of our builds. Put on one zero, their energies agreed within 0.13 meV per atom in nine of ten, but about one magnetic run in fifty ended in another state."}, "notes": ["The moments are spins alone, and a site's is that within a sphere whose radius is about 0.4 of its atom's shortest bond.", "A label such as Mn1 counts that element's sites, in the structure's order.", "Plain r²SCAN's moments in the antiferromagnetic metals that we tested were about right where the measured ones are large, but 1 to 2 μB too high where those are about 2 μB or less. Plain r²SCAN also gives moments, small or large, to many metals that have no magnetic order.", "r²SCAN's large moments on Mn made several metals' volumes over 5% too large in our tests."], "caution": "Some of these results are doubtful; see the notes after them.", "values": {"magnetic_order": "antiferromagnetic", "kind_of_order_is_decided_in_this_method": true, "net_moment_μB_per_formula_unit": 0.0, "site_moments_μB": {"Ti": [1.05, -1.05], "Mn1": [2.91, -2.91], "Mn2": [3.11, -3.11]}, "list_of_orders": [{"order": "the ground state's order (spins opposed in all of the Mn2–Ti pairs at 2.64 Å, none of the Mn1–Mn2 pairs at 2.93 Å, all of the Mn2–Mn2 pairs at 2.93 Å and none of the Mn1–Mn1 pairs at 3.15 Å)", "energy_meV_per_magnetic_atom": -26}, {"order": "Mn opposed to Ti (spins opposed in all of the Mn2–Ti pairs at 2.64 Å, none of the Mn1–Mn2 pairs at 2.93 Å, none of the Mn2–Mn2 pairs at 2.93 Å and none of the Mn1–Mn1 pairs at 3.15 Å)", "energy_meV_per_magnetic_atom": 0}, {"order": "spins opposed in none of the Mn1–Mn2 pairs at 2.93 Å, all of the Mn2–Mn2 pairs at 2.93 Å and half of the Mn1–Mn1 pairs at 3.15 Å (no moment on Ti)", "energy_meV_per_magnetic_atom": 127}]}, "structure": {"cell": {"a": 3.155, "c": 8.796}, "sites": [["Ti", "2g", 0, 0, 0.1736], ["Mn", "1c", 0.5, 0.5, 0], ["Mn", "2h", 0.5, 0.5, 0.3333], ["Al", "1b", 0, 0, 0.5]], "relaxed_in": "r²SCAN", "starting_structure": "a calculated one from the Alexandria database"}, "ground_state": {"method": "r²SCAN", "program": "dft", "energy_above_hull_meV_per_atom": 46}, "notes_on_the_results": {"notes": ["By their coarse meshes of k-points, the list's energies can be several meV off.", "Spins are opposed in all of the Mn2–Mn2 pairs at 2.93 Å and in none of the Mn1–Mn1 pairs at 3.15 Å. The spins form (001) layers 2.9 Å apart, three up and three down.", "This is the lowest state found from 28 collinear starts. The list's distances and energies, per Mn, are from rougher runs with fewer k-points, on one structure close to the final one. With the two compared states relaxed and with the full k-points, this state lies 8.4 meV per Mn below the state whose large Mn spins are parallel. The list leaves out further states, from +179 up."]}}